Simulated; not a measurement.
{"formula": "MgIr4B4", "space_group": "P4_2/nmc", "property": "Bader charges", "method": {"name": "r²SCAN, with Bader's analysis of the density", "program": "our DFT code", "known_error": "In our tests on over 100 crystals, our DFT code's and VASP's mean charges of an element differed by 0.01 e in the median, and by about 0.3 e at most, in perchlorates, where our DFT code's match a calculation with all the electrons."}, "notes": ["A Bader charge is not an oxidation state: in a salt it's usually smaller, and in an alloy it also counts how the atoms share the space.", "Our own script averages the atoms' charges, and gives any maximum of the density on a bond between two like atoms of a non-metal or metalloid to those atoms.", "Electrons between the atoms, as in an electride, count as an atom's unless the density has a maximum there.", "The values leave out spin–orbit coupling."], "caution": "The crystal's structure or ground state is in some doubt; see the notes after the results.", "values": {"mean_charges_e": {"Mg": 1.7, "Ir": -0.56, "B": 0.14}, "mean_basin_volumes_Å3": {"Mg": 5.7, "Ir": 17.5, "B": 7.0}}, "structure": {"origin_choice": 2, "cell": {"a": 5.4, "c": 7.123}, "sites": [["Mg", "2a", 0.75, 0.25, 0.75], ["Ir", "8g", 0.25, 0.504, 0.5967], ["B", "8g", 0.25, 0.0737, 0.8967]], "relaxed_in": "r²SCAN", "starting_structure": "a calculated one from the Alexandria database"}, "ground_state": {"method": "r²SCAN", "program": "our DFT code", "energy_above_hull_meV_per_atom": 89, "magnetic_order": "none"}, "notes_on_the_results": {"notes": ["The remaining notes are on the crystal's structure and ground state.", "Another structure of this formula, one from Alexandria in space group P4_2/n, lies 66 meV per atom below the crystal."]}, "run_times": {"this_property": ["Our DFT code, r²SCAN single point with Bader charges (18 atoms, 567 k-points): 21 s on 16 vCPUs (Intel Xeon)."]}}